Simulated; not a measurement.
{"material": "Mo₀.₇₅W₀.₂₅Se₂ on WSSe", "family": "stacked monolayers of transition-metal dichalcogenides", "design": {"first": "WSSe", "second": "Mo0.75W0.25Se2"}, "what": "The band offsets of one monolayer on another. The barrier for an electron is the second sheet's conduction edge less the first's, and for a hole the first's valence edge less the second's. Where a sheet's two faces are of different elements, the one named last faces the other sheet. A polar sheet's free structure may be given either way up. No sheet's stability was tested. Structures are Cartesian, in Å.", "method": "Each free sheet is relaxed in r²SCAN+rVV10 within its structure type, after a rough relaxation in PBEsol. Its band edges against the vacuum are HSE06's, with r²SCAN's shift by spin–orbit coupling. A slightly strained common cell, relaxed in r²SCAN+rVV10, adds the dipole that joining makes. It stands for a twisted or incommensurate stack, on which the spacing and binding depend. The sheets' mixing of states and screening of each other are left out, as are excitons, and an alloy is one ordered cell. All is in VASP, without spin polarisation.", "check_against_measurements": {"summary": "Five measured barriers for electrons, all between dichalcogenides of Mo, W or Pt, were missed by 0.07 eV on average, and the difference between two that share a sheet by 0.13 eV, against 0.29 for predicting no change. Three are differences of excitons' energies that neglect their binding, so are probably too small (Baranowski 2017, Catanzaro 2023, Zhao 2024), one is converted from a valence offset (Li 2021, with Goryca 2019's gaps), and the only one from tunnelling spectra was missed by 0.26 eV (Zhang 2025). No polar sheet, no sheet of Zr, Hf or Pd, and no gap or binding energy was checked.", "properties": {"barrier for electrons": {"bar": "missed, with only five measured junctions and four independent changes, where it asks for six of each (their error in a change was 0.13 eV, against 0.29 for predicting none)", "least_change_taken_as_resolved": "0.3 eV"}}, "failed": {"barrier for holes": "an error in a change of 1.12 eV, against a bar of 0.35 and 1.07 for predicting no change, mostly through three doubtful measurements among nine"}}, "caution": "Some of these results are doubtful; see the notes after them.", "first": {"name": "WSSe", "formula": "WSeS", "structure_type": "trigonal prisms, like MoS₂", "edges_against_the_facing_vacuum_eV": {"r2SCAN": {"valence": -5.272, "conduction": -3.432}, "HSE06": {"valence": -5.459, "conduction": -3.272}, "HSE06_with_spin_orbit_shift": {"valence": -5.229, "conduction": -3.325}}, "edges_in_this_cell's_zone": ["K", "K"], "gap_eV": 1.904, "least_direct_gap_eV": 1.904, "vacuum_rise_from_far_to_facing_side_eV": -0.709, "before_relaxing": {"symbols": ["S", "W", "Se"], "cell": [[3.1702, 0.0, 0.0], [-1.5851, 2.745474, 0.0], [0.0, 0.0, 17.387262]], "positions": [[0.0, 1.830316, 7.0], [0.0, 0.0, 8.583144], [0.0, 1.830316, 10.387262]]}, "relaxed": {"symbols": ["S", "W", "Se"], "cell": [[3.237731, 0.0, 0.0], [-1.618866, 2.803957, 0.0], [0.0, 0.0, 17.230382]], "positions": [[-0.0, 1.869305, 7.0], [-0.0, 0.0, 8.529773], [-0.0, 1.869305, 10.230382]]}}, "second": {"name": "Mo0.75W0.25Se2", "formula": "Mo3WSe8", "structure_type": "trigonal prisms, with the metals ordered in a 2×2 cell", "edges_against_the_facing_vacuum_eV": {"r2SCAN": {"valence": -5.492, "conduction": -3.923}, "HSE06": {"valence": -5.688, "conduction": -3.773}, "HSE06_with_spin_orbit_shift": {"valence": -5.556, "conduction": -3.78}}, "edges_in_this_cell's_zone": ["K", "K"], "gap_eV": 1.776, "least_direct_gap_eV": 1.776, "vacuum_rise_from_far_to_facing_side_eV": -0.0, "before_relaxing": {"symbols": ["Se", "Mo", "Se", "Se", "Mo", "Se", "Se", "Mo", "Se", "Se", "W", "Se"], "cell": [[6.7072, 0.0, 0.0], [-3.3536, 5.808606, 0.0], [0.0, 0.0, 17.349461]], "positions": [[-0.0, 1.936202, 7.0], [0.0, 0.0, 8.674731], [-0.0, 1.936202, 10.349461], [-1.6768, 4.840505, 7.0], [-1.6768, 2.904303, 8.674731], [-1.6768, 4.840505, 10.349461], [3.3536, 1.936202, 7.0], [3.3536, 0.0, 8.674731], [3.3536, 1.936202, 10.349461], [1.6768, 4.840505, 7.0], [1.6768, 2.904303, 8.674731], [1.6768, 4.840505, 10.349461]]}, "relaxed": {"symbols": ["Se", "Mo", "Se", "Se", "Mo", "Se", "Se", "Mo", "Se", "Se", "W", "Se"], "cell": [[6.615529, 0.0, 0.0], [-3.307764, 5.729216, 0.0], [0.0, 0.0, 17.323961]], "positions": [[0.001049, 1.910344, 7.00189], [-3.303195, 5.726578, 8.661981], [0.001049, 1.910344, 10.322072], [-1.653882, 4.774347, 7.0], [-1.653882, 2.869885, 8.661981], [-1.653882, 4.774347, 10.323961], [3.306716, 1.910344, 7.00189], [-0.00457, 5.726578, 8.661981], [3.306716, 1.910344, 10.322072], [1.653882, 4.773136, 7.00189], [1.653882, 2.864608, 8.661981], [1.653882, 4.773136, 10.322072]]}}, "alignment": "type II, with electrons in Mo₀.₇₅W₀.₂₅Se₂ and holes in WSSe, 1.49 eV apart", "barriers_from_first_into_second_eV": {"electron": -0.413, "hole": 0.285}, "stack": {"principal_strains": [[-0.0092, -0.0092], [0.0094, 0.0094]], "spacing_A": 3.541, "rigid_binding_meV_per_A2": 17.63, "rise_of_second_sheet_by_the_dipole_eV": 0.042, "before_relaxing": {"symbols": ["S", "W", "Se", "S", "W", "Se", "S", "W", "Se", "S", "W", "Se", "S", "W", "Se", "S", "W", "Se", "S", "W", "Se", "S", "W", "Se", "S", "W", "Se", "S", "W", "Se", "S", "W", "Se", "S", "W", "Se", "S", "W", "Se", "Se", "Mo", "Se", "Se", "Mo", "Se", "Se", "Mo", "Se", "Se", "W", "Se", "Se", "Mo", "Se", "Se", "Mo", "Se", "Se", "Mo", "Se", "Se", "W", "Se", "Se", "Mo", "Se", "Se", "Mo", "Se", "Se", "Mo", "Se", "Se", "W", "Se"], "cell": [[11.56662, 0.0, 0.0], [-5.78331, 10.016986, 0.0], [0.0, 0.0, 23.830343]], "positions": [[-1.33461, 7.962219, 7.0], [-2.669219, 9.246448, 8.529773], [-1.33461, 7.962219, 10.230382], [1.779481, 7.191682, 7.0], [0.444871, 8.475911, 8.529773], [1.779481, 7.191682, 10.230382], [4.893571, 6.421144, 7.0], [3.558961, 7.705374, 8.529773], [4.893571, 6.421144, 10.230382], [8.007661, 5.650607, 7.0], [6.673051, 6.934836, 8.529773], [8.007661, 5.650607, 10.230382], [-0.44487, 4.88007, 7.0], [-1.77948, 6.164299, 8.529773], [-0.44487, 4.88007, 10.230382], [2.66922, 4.109532, 7.0], [1.33461, 5.393762, 8.529773], [2.66922, 4.109532, 10.230382], [5.78331, 3.338995, 7.0], [4.4487, 4.623224, 8.529773], [5.78331, 3.338995, 10.230382], [8.8974, 2.568457, 7.0], [7.562791, 3.852687, 8.529773], [8.8974, 2.568457, 10.230382], [0.44487, 1.79792, 7.0], [-0.88974, 3.082149, 8.529773], [0.44487, 1.79792, 10.230382], [3.55896, 1.027383, 7.0], [2.22435, 2.311612, 8.529773], [3.55896, 1.027383, 10.230382], [6.67305, 0.256845, 7.0], [5.33844, 1.541075, 8.529773], [6.67305, 0.256845, 10.230382], [4.003831, 9.503294, 7.0], [8.45253, 0.770537, 8.529773], [4.003831, 9.503294, 10.230382], [-4.4487, 8.732756, 7.0], [0.0, 0.0, 8.529773], [-4.4487, 8.732756, 10.230382], [5.128203, 1.839498, 16.828453], [0.307338, 6.852603, 15.168362], [5.128203, 1.839498, 13.508271], [-0.653885, 8.517488, 16.830343], [0.307337, 10.182373, 15.168362], [-0.653885, 8.517488, 13.506382], [2.238382, 3.507937, 16.828453], [-2.576328, 8.517487, 15.168362], [2.238382, 3.507937, 13.508271], [2.238382, 0.171058, 16.828453], [3.201656, 1.839497, 15.168362], [2.238382, 0.171058, 13.508271], [-0.655107, 5.178493, 16.828453], [0.307337, 0.174612, 15.168362], [-0.655107, 5.178493, 13.508271], [-0.653885, 1.839497, 16.830343], [0.307337, 3.504382, 15.168362], [-0.653885, 1.839497, 13.506382], [-3.544928, 6.846932, 16.828453], [8.990292, 1.839497, 15.168362], [-3.544928, 6.846932, 13.508271], [8.021692, 3.510053, 16.828453], [-2.581654, 5.178493, 15.168362], [8.021692, 3.510053, 13.508271], [5.128203, 8.517488, 16.828453], [6.090648, 3.513607, 15.168362], [5.128203, 8.517488, 13.508271], [5.129425, 5.178493, 16.830343], [6.090647, 6.843377, 15.168362], [5.129425, 5.178493, 13.506382], [2.238382, 10.185927, 16.828453], [3.206982, 5.178492, 15.168362], [2.238382, 10.185927, 13.508271], [2.238382, 6.849049, 16.828453], [3.201656, 8.517488, 15.168362], [2.238382, 6.849049, 13.508271]]}, "relaxed": {"symbols": ["S", "W", "Se", "S", "W", "Se", "S", "W", "Se", "S", "W", "Se", "S", "W", "Se", "S", "W", "Se", "S", "W", "Se", "S", "W", "Se", "S", "W", "Se", "S", "W", "Se", "S", "W", "Se", "S", "W", "Se", "S", "W", "Se", "Se", "Mo", "Se", "Se", "Mo", "Se", "Se", "Mo", "Se", "Se", "W", "Se", "Se", "Mo", "Se", "Se", "Mo", "Se", "Se", "Mo", "Se", "Se", "W", "Se", "Se", "Mo", "Se", "Se", "Mo", "Se", "Se", "Mo", "Se", "Se", "W", "Se"], "cell": [[11.56662, 0.0, 0.0], [-5.78331, 10.016986, 0.0], [0.0, 0.0, 24.097636]], "positions": [[-1.334924, 7.962458, 7.000778], [-2.670413, 9.246868, 8.541656], [-1.337101, 7.960788, 10.25137], [1.779664, 7.191741, 7.000516], [0.44377, 8.476697, 8.540316], [1.77729, 7.193497, 10.248895], [4.892509, 6.422059, 7.000367], [3.559151, 7.706389, 8.5408], [4.893471, 6.423004, 10.254015], [8.007488, 5.652023, 7.000412], [6.673209, 6.93485, 8.541826], [8.008105, 5.647001, 10.253918], [-0.445082, 4.879799, 7.000345], [-1.780606, 6.163693, 8.539835], [-0.444029, 4.877558, 10.247532], [2.668183, 4.108828, 7.0], [1.335021, 5.393589, 8.538793], [2.67177, 4.112685, 10.250376], [5.783375, 3.339058, 7.002195], [4.449366, 4.624672, 8.540794], [5.784233, 3.339472, 10.256617], [8.898635, 2.568923, 7.000489], [7.563741, 3.851887, 8.541385], [8.898329, 2.565964, 10.254702], [0.445253, 1.797749, 7.000647], [-0.889057, 3.080393, 8.54009], [0.448339, 1.798775, 10.253123], [3.558865, 1.025987, 7.000566], [2.225212, 2.311862, 8.540669], [3.559724, 1.028736, 10.255699], [6.674198, 0.256217, 7.000598], [5.33794, 1.541084, 8.541694], [6.670187, 0.257305, 10.255436], [4.003755, 9.503488, 7.000896], [8.452073, 0.770129, 8.541633], [4.001674, 9.50458, 10.25517], [-4.448874, 8.732502, 7.000898], [0.000102, -0.000247, 8.542035], [-4.44874, 8.731558, 10.255602], [5.127499, 1.839332, 17.095102], [0.307537, 6.853815, 15.446149], [5.128098, 1.838926, 13.791574], [-0.653783, 8.517305, 17.097636], [6.091305, 0.165279, 15.445175], [-0.650692, 8.520192, 13.793996], [2.238798, 3.507215, 17.09544], [-2.575302, 8.517898, 15.444441], [2.236916, 3.504303, 13.797361], [2.238881, 0.171634, 17.094965], [3.202162, 1.838553, 15.444667], [2.238584, 0.172108, 13.793059], [-0.655741, 5.17845, 17.095648], [0.306873, 0.175146, 15.44381], [-0.657446, 5.180534, 13.800232], [-0.65371, 1.839432, 17.097578], [0.306285, 3.503343, 15.445763], [-0.657649, 1.84007, 13.792238], [-3.544543, 6.846272, 17.095172], [8.990616, 1.840081, 15.444905], [-3.544504, 6.848305, 13.794283], [8.022261, 3.510849, 17.095053], [-2.582519, 5.179445, 15.445141], [8.019446, 3.512264, 13.792906], [5.127575, 8.517453, 17.095091], [6.089934, 3.513888, 15.445034], [5.127973, 8.51637, 13.792953], [5.129401, 5.178528, 17.097523], [6.090109, 6.842609, 15.444046], [5.129584, 5.175264, 13.790914], [8.022304, 0.168195, 17.09515], [3.208083, 5.177358, 15.445637], [8.023121, 0.169079, 13.792887], [2.238939, 6.84974, 17.095415], [3.202665, 8.518063, 15.444466], [2.241017, 6.847581, 13.798986]]}}, "notes_on_the_results": {"warnings": ["One barrier is too near zero for this method to settle the type of alignment."]}, "run_times": ["r²SCAN+rVV10 relaxation of a free sheet in VASP, on 10×10 k-points (3 atoms): 328 s on 16 vCPUs (Intel Xeon).", "r²SCAN and HSE06 bands of a free sheet in VASP, on 18×18 k-points (3 atoms): 591 s on 16 vCPUs (AMD EPYC).", "r²SCAN bands of a free sheet with spin–orbit coupling in VASP, on 36×36 k-points (3 atoms): 524 s on 16 vCPUs (AMD EPYC).", "r²SCAN+rVV10 relaxation of a free sheet in VASP, on 5×5 k-points (12 atoms): 1,054 s on 16 vCPUs (AMD EPYC).", "r²SCAN and HSE06 bands of a free sheet in VASP, on 6×6 k-points (12 atoms): 244 s on 60 vCPUs (AMD EPYC).", "r²SCAN bands of a free sheet with spin–orbit coupling in VASP, on 6×6 k-points (12 atoms): 216 s on 60 vCPUs (AMD EPYC).", "r²SCAN+rVV10 search for the stack's spacing in VASP, on 2×2 k-points (75 atoms): 1,131 s on 60 vCPUs (Intel Xeon).", "r²SCAN+rVV10 relaxation of the stack in VASP, on 2×2 k-points (75 atoms): 819 s on 60 vCPUs (Intel Xeon).", "r²SCAN+rVV10 energy and dipole of the stack in VASP, on 2×2 k-points (75 atoms): 582 s on 60 vCPUs (Intel Xeon).", "r²SCAN+rVV10 energy and dipole of the stack's lower sheet in VASP, on 2×2 k-points (39 atoms): 269 s on 60 vCPUs (AMD EPYC).", "r²SCAN+rVV10 energy and dipole of the stack's upper sheet in VASP, on 2×2 k-points (36 atoms): 303 s on 60 vCPUs (Intel Xeon)."]}